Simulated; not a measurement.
{"formula": "Mg6ZnFeO8", "space_group": "P4/mmm", "property": "Bader charges", "method": {"name": "r²SCAN+U (U = 2.5 eV on Fe), with Bader's analysis of the density", "program": "our DFT code", "known_error": "In our tests on over 100 crystals, our DFT code's and VASP's mean charges of an element differed by 0.01 e in the median, and by about 0.3 e at most, in perchlorates, where our DFT code's match a calculation with all the electrons."}, "notes": ["Sites are numbered by element in the order of the structure's list, and are given only where an element's atoms differ by 0.05 e or more.", "A Bader charge is not an oxidation state: in a salt it's usually smaller, and in an alloy it also counts how the atoms share the space.", "Our own script averages the atoms' charges, and gives any maximum of the density on a bond between two like atoms of a non-metal or metalloid to those atoms.", "The remaining notes are on the crystal's structure and ground state.", "In our tests on oxides, the gap in r²SCAN with a U missed measured ones by 0.5 eV on average, and was about as often too wide as too narrow.", "r²SCAN+U can choose the wrong magnetic order, or give one to a crystal that really has none."], "caution": "The crystal's structure or ground state is in some doubt; see the notes after the results.", "values": {"mean_charges_e": {"Mg": 1.75, "Zn": 1.31, "Fe": 1.41, "O": -1.65}, "charges_of_unlike_sites_e": {"O1": -1.5, "O2": -1.74, "O3": -1.67, "O4": -1.69}, "mean_basin_volumes_Å3": {"Mg": 4.5, "Zn": 8.4, "Fe": 8.9, "O": 13.4}}, "structure": {"cell": {"a": 4.229, "c": 8.487}, "sites": [["Mg", "1a", 0, 0, 0], ["Mg", "1c", 0.5, 0.5, 0], ["Mg", "4i", 0, 0.5, 0.249], ["Zn", "1b", 0, 0, 0.5], ["Fe", "1d", 0.5, 0.5, 0.5], ["O", "2e", 0, 0.5, 0.5], ["O", "2f", 0, 0.5, 0], ["O", "2g", 0, 0, 0.2482], ["O", "2h", 0.5, 0.5, 0.2439]], "relaxed_in": "r²SCAN+U (U = 2.5 eV on Fe)", "starting_structure": "a calculated one from the Materials Project"}, "ground_state": {"method": "r²SCAN+U", "program": "our DFT code", "energy_above_hull_meV_per_atom": 21, "magnetic_order": "antiferromagnetic"}, "notes_on_the_results": {"notes": ["The remaining notes are on the crystal's structure and ground state.", "The lowest calculated mixture of competing phases rests on the fitted energy of Fe, with which that metal's compounds are usually off by 0.1 eV for each of its atoms, and seldom by over 0.3. Alloys and other metal-rich compounds of Fe are left out in r²SCAN+U, and one of them might lower the mixture."]}, "run_times": {"this_property": ["Our DFT code, r²SCAN+U single point with Bader charges (32 atoms, 147 k-points, spin-polarised): 29 s on 16 vCPUs (AMD EPYC)."]}}